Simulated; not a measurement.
{"formula": "MgCd4O5", "space_group": "I-4", "property": "band gap", "method": {"name": "HSE06, without phonons or spin–orbit coupling, but for the values that name the coupling", "program": "dft", "known_error": "In our tests on 31 oxides and halides of Zn, Cd, Ga, In, Ge, Sn or Sb, HSE06's gap was nearly always narrower than the measured one, by 0.55 eV on average."}, "notes": ["The remaining notes are on the crystal's structure and ground state.", "Another structure of this formula, one from Alexandria in space group I4/m, lies 56 meV per atom below the crystal."], "values": {"band_gap_eV": 1.63, "gap_type": "direct", "valence_top_at": "Γ", "conduction_bottom_at": "Γ", "least_direct_gap_eV": 1.63, "band_gap_with_spin_orbit_eV": 1.61}, "structure": {"cell": {"a": 7.829, "c": 4.982}, "sites": [["Mg", "2a", 0, 0, 0], ["Cd", "8g", 0.1029, 0.2948, 0.5019], ["O", "2c", 0, 0.5, 0.25], ["O", "8g", 0.0898, 0.8146, 0.7725]], "relaxed_in": "r²SCAN", "starting_structure": "a calculated one, made by putting other elements into a structure from the Materials Project or the Crystallography Open Database and relaxing it with the learned potential PET-OMat"}, "ground_state": {"method": "r²SCAN", "program": "dft", "energy_above_hull_meV_per_atom": 102, "band_gap_eV": 0.68, "magnetic_order": "none"}, "notes_on_the_results": {"notes": ["The gap with spin–orbit coupling is HSE06's, less the 0.02 eV that the coupling takes from the gap in r²SCAN on this structure."]}, "run_times": {"this_property": ["HSE06 single point (10 atoms, 6×6×6 k-mesh): 32 s on 16 vCPUs (AMD EPYC).", "r²SCAN+SOC single point with band energies (10 atoms, 96 k-points, with a search for the band edges): 36 s on 16 vCPUs (AMD EPYC).", "Together these used 18 vCPU-minutes.", "Of these, the runs added for a study of the band edges with spin–orbit coupling used 9.6 vCPU-minutes."]}}